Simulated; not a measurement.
{"film": "amorphous In–Ga–Zn oxide (In:Ga:Zn = 2:3:1)", "defect": "an oxygen vacancy", "method": "Plane-wave PAW DFT in VASP 6.6.1, with the potentials In_d, Ga_d_GW, Zn, O and H, at 450 eV, in a periodic amorphous cell of about 72 metal atoms, made self-consistent at the one k-point (¼, ¼, ¼). Each run begins with a rough one in PBEsol, which in a charged cell gives a BRMIX warning, as it starts from neutral atoms. Every run is a single point at a structure that r²SCAN relaxed in our DFT code, in a cell that a learned potential had quenched. A defect's structure is a minimum from a search about one site. It needn't be the lowest there, nor its charge the stable one. The cell has one defect for about 100 O, and a uniform background cancels any charge. Its O are matched to the perfect film's by the least movement, which also names any vacant site, and a distance from the defect is from the nearest of that site and its H. r²SCAN and LAK are meta-GGAs, and HSE06 is a screened hybrid. A quadrupole coupling, as NMR sees it, is C_Q = eQV_zz/h, where V_zz is the largest principal value in size of the electric field gradient at the nucleus, with the atoms at rest and no spin. η is that tensor's asymmetry, from 0 to 1, and near 1 the sign of C_Q means little. Q is 2.85783 for ²H, −25.58 for ¹⁷O, 772 for ¹¹⁵In, 107 for ⁷¹Ga and 122 for ⁶⁷Zn, in mb (Pyykkö, Mol. Phys. 116, 1328, 2018), the last good to 8%. The cores are frozen, so their polarisation is left out. The atoms described are any H, any hydroxyl's O, the nearest metal to any H on metal and, where electrons are trapped, the nearby metal or pair of metals whose spheres gain most s electrons in r²SCAN. Beside an H, those must also match the metals that hold the electrons in our DFT code. If that leaves no O or no metal, the most changed one is added, which is that within 4 Å whose 1s level the defect moves most, up or down. In, Ga and Zn count as bonded to O within 2.65, 2.35 and 2.5 Å, and to H within 2.45, 2.2 and 2.25, and H to O within 1.3.", "film's_making": "The film is modelled by 8 cubic, periodic and stoichiometric cells of 174 atoms, with no surface and no hydrogen of their own. A learned potential cooled each from a melt, at 10 K/ps from 1,900 to 700 K, at no pressure. r²SCAN relaxed the cells to zero pressure, though a cube keeps a shear stress of about 1 GPa, and aged them: it put a vacancy (neutral, and +2) or a proton at each O, or a hydride beside each metal atom, relaxed, undid that and relaxed again, and kept any form that was over 0.04 eV lower with no O–O or metal–metal bond. A wider search can still find lower ones. A sputtered or ALD film isn't made so, and its structure may differ.", "known_errors": "Against PySCF's r²SCAN with all electrons in 11 small molecules, the gradients at In, Ga and Zn were on average 10 to 12% too small with the usual potentials, and 2 to 4% with semicore ones, which free the next s and p shells. With either they were about 4% too small at O, and 3% too large at H. In four cells of amorphous InGaZnO₄, semicore potentials raised In's by 10%, Ga's by 9% and Zn's by 4%. No value here is corrected for that. In five defects' cells with the usual potentials, a cutoff of 600 eV or four k-points moved an element's in r²SCAN by under 1% on average. No larger cell was tried, and no second code has repeated a film.", "lab_check": "Against seven measured couplings of Zn, Ga and O in crystalline oxides and hydroxides, r²SCAN's median miss was 20%, which misses our bar of 15%, LAK's 20% and HSE06's 18%. r²SCAN's were 20 to 26% too small at three Ga, 43% at the one Zn, and up to 17% too large at three O. With semicore potentials, which we tried afterwards, its median miss was 18%. We found none at In or H, or in a film.", "series": "Quadrupole couplings: oxygen vacancies in amorphous In–Ga–Zn oxide (In:Ga:Zn = 2:3:1)", "cell": {"name": "cell 1, site 162", "atoms_with_no_defect": "In24 Ga36 Zn12 O102", "side_Å": 13.03, "film's_density_g/cm³": 5.81}, "charge": "+2", "metals_about_the_vacant_site_in_the_perfect_film": "InGa2", "atoms_within_4_Å_of_the_defect_or_described_below,_by_their_numbers_in_this_cell,_xyz_in_Å": "the vacant site: 0.00 0.00 0.00; In 15: 1.04 -1.84 -0.18; O 132: 1.32 -0.40 1.61; Ga 37: 0.67 1.34 1.77; O 110: -1.00 -2.06 -0.62; O 135: 0.97 -0.76 -2.06; Ga 43: -2.13 -0.69 -1.15; O 144: -0.16 2.28 -1.18; Ga 27: 0.21 0.93 -2.45; O 128: -2.79 -0.02 0.41; O 78: 1.80 2.31 0.69; O 165: -1.66 0.44 -2.47; O 126: -1.01 1.85 2.27; O 79: 3.05 -1.14 -0.26; O 138: 2.20 1.49 -2.23; Ga 38: -2.75 1.25 1.74; Ga 42: 3.26 -0.35 1.39; Ga 58: 3.05 -0.12 -1.82; O 116: -1.41 -1.41 3.02; Ga 47: 1.65 3.04 -1.12; O 164: 1.15 -3.20 1.40", "nuclei": [{"nucleus": "¹⁷O of atom 135", "is": "the most changed O within 4 Å", "neighbours_(and_how_many_O_each_metal_has)": "Ga at 1.90 Å (5 O), Ga at 2.01 Å (5 O), In at 2.17 Å (6 O), Ga at 2.19 Å (5 O)", "from_the_defect_Å": 2.4, "in_the_perfect_film": "Ga at 1.84 Å (4 O), Ga at 2.03 Å (5 O), Ga at 2.16 Å (5 O), In at 2.25 Å (6 O)", "moved_from_there_Å": 0.4, "in_the_perfect_film_in_r²SCAN": {"C_Q_MHz": 3.34, "η": 0.68}, "C_Q_MHz": {"r²SCAN": 4.31, "LAK": 4.14, "HSE06": 4.38}, "η": {"r²SCAN": 0.18, "LAK": 0.16, "HSE06": 0.22}}, {"nucleus": "⁷¹Ga of atom 47", "is": "the most changed metal within 4 Å", "neighbours": "O at 1.95, 1.97, 1.97, 1.98, 2.02 and 2.07 Å; nearest metal Ga at 2.84 Å", "from_the_defect_Å": 3.64, "in_the_perfect_film": "O at 1.90, 1.91, 1.94, 1.97 and 1.97 Å; nearest metal Ga at 2.86 Å", "moved_from_there_Å": 0.25, "in_the_perfect_film_in_r²SCAN": {"C_Q_MHz": -13.6, "η": 0.76}, "C_Q_MHz": {"r²SCAN": -6.1, "LAK": -6.2, "HSE06": -6.3}, "η": {"r²SCAN": 0.89, "LAK": 0.85, "HSE06": 0.91}}], "other_atoms_within_4_Å": {"columns": "the atom (and its neighbours), its distance from the defect in Å, C_Q in MHz in the perfect film in r²SCAN, the same here in r²SCAN, LAK and HSE06, and η here in r²SCAN", "rows": ["In 15 (6 O) 2.12 217 350 346 366 0.05", "O 132 (InGa2, was InGa2Zn) 2.12 3.30 3.86 3.67 3.98 0.86", "Ga 37 (4 O) 2.32 7.6 16.3 16.4 16.8 0.91", "O 110 (InGa2) 2.37 4.93 5.68 5.27 5.92 0.27", "Ga 43 (4 O) 2.52 18.4 26.1 26.2 26.9 0.65", "O 144 (InGa2) 2.57 5.42 4.27 3.98 4.52 0.80", "Ga 27 (5 O) 2.63 11.0 6.1 -6.2 -6.2 1.00", "O 128 (InGa2) 2.82 5.62 5.52 5.21 5.70 0.98", "O 78 (Ga3) 3.01 5.32 4.88 4.56 5.09 0.28", "O 165 (InGa2) 3.01 4.29 -4.20 -4.02 -4.34 0.74", "O 126 (Ga3) 3.09 5.08 5.14 4.82 5.35 0.69", "O 79 (InGa2) 3.27 4.51 2.97 2.75 3.09 0.66", "O 138 (Ga3Zn) 3.47 2.38 2.22 2.16 -2.34 0.99", "Ga 38 (4 O) 3.48 -24.1 -23.7 -23.8 -24.6 0.82", "Ga 42 (4 O) 3.56 20.9 21.4 21.3 22.1 0.80", "Ga 58 (5 O) 3.56 -12.2 14.5 14.5 14.9 0.71", "O 116 (In3) 3.62 3.23 3.64 3.31 3.86 0.68", "O 164 (In2Ga) 3.68 5.38 4.98 4.52 5.28 0.56"]}, "run_times": ["r²SCAN ground state, with core levels and field gradients, in VASP, 2 runs (173 to 174 atoms): 530 to 861 s each on 16 vCPUs (AMD EPYC).", "LAK ground state, with core levels and field gradients, in VASP (173 atoms): 788 s on 16 vCPUs (Intel Xeon).", "HSE06 ground state, with core levels and field gradients, in VASP (173 atoms): 4,245 s on 16 vCPUs (AMD EPYC)."]}